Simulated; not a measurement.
{"formula": "Sr3CaO4", "space_group": "Pm-3m", "property": "Seebeck coefficient against doping and temperature", "of": {"carriers": "holes"}, "method": {"name": "Boltzmann equation at a constant relaxation time, on HSE06's bands with spin–orbit coupling, as our own script fitted them to its levels and r²SCAN's", "program": "The DFT code and BoltzTraP2 26.3.1", "known_error": "In our only tests with gaps over 1 eV in r²SCAN, on three oxides and TiCoSb, whose gaps reach 2.2 eV, it fell short of all 14 measured coefficients, typically by a third."}, "notes": ["BoltzTraP2 interpolated the bands from 97 k-points that symmetry leaves distinct, and misses further points near the edges by about 1 meV.", "Each mass is that of one parabolic band with as many holes and the same conductivity or Seebeck coefficient.", "While one sign of carrier conducts, the coefficient depends on how the relaxation time changes with energy, and not on its length. The second set of values has scattering in proportion to the density of states, which in doped crystals missed measurements by more, nearly always falling short, and sometimes had the wrong sign.", "Doping only moves the Fermi level in the static crystal's bands, which is crude at 10²¹ per cm³. Phonon drag and polarons are left out, and whether the crystal can be so doped or so heated isn't calculated.", "The remaining notes are on the crystal's structure and ground state.", "The gap in r²SCAN is typically 20 to 30% too narrow, by our tests."], "caution": "Some of these results are doubtful; see the notes after them.", "structure": {"cell": {"a": 5.082}, "sites": [["Sr", "3c", 0, 0.5, 0.5], ["Ca", "1a", 0, 0, 0], ["O", "1b", 0.5, 0.5, 0.5], ["O", "3d", 0.5, 0, 0]], "relaxed_in": "r²SCAN", "starting_structure": "a calculated one from the Materials Project"}, "values": {"net_doping_per_cm3": [1e+18, 1e+19, 1e+20, 1e+21], "seebeck_coefficient_microvolt_per_K": {"300 K": [670, 473, 286, 146], "600 K": [820, 622, 426, 245], "900 K": [893, 695, 497, 305]}, "seebeck_coefficient_with_scattering_by_density_of_states_microvolt_per_K": {"300 K": [565, 368, 182, 56], "600 K": [697, 499, 304, 137], "900 K": [784, 586, 389, 207]}, "conductivity_over_relaxation_time_1e18_per_ohm_m_s": {"300 K": [0.019, 0.19, 1.8, 17], "600 K": [0.016, 0.16, 1.6, 16], "900 K": [0.015, 0.15, 1.5, 15]}, "fermi_level_below_the_valence_band_top_eV": {"300 K": [-0.13, -0.07, 0.0, 0.09], "600 K": [-0.33, -0.21, -0.09, 0.04], "900 K": [-0.57, -0.39, -0.21, -0.02]}, "conductivity_mass_in_electron_masses": {"300 K": [1.5, 1.5, 1.5, 1.6], "600 K": [1.7, 1.7, 1.7, 1.8], "900 K": [1.9, 1.9, 1.9, 1.9]}, "seebeck_mass_in_electron_masses": {"300 K": [3.9, 4.0, 4.2, 5.8], "600 K": [6.3, 6.3, 6.4, 7.0], "900 K": [7.3, 7.4, 7.4, 7.6]}, "highest_power_factor_over_relaxation_time_1e10_W_per_m_K2_s": {"300 K": 36, "600 K": 95, "900 K": 140}, "doping_at_that_power_factor_per_cm3": {"300 K": 1e+21, "600 K": 1e+21, "900 K": 1e+21}, "seebeck_coefficient_at_that_power_factor_microvolt_per_K": {"300 K": 146, "600 K": 245, "900 K": 305}, "gap_of_these_bands_eV": 4.83}, "ground_state": {"method": "r²SCAN", "program": "dft", "energy_above_hull_meV_per_atom": 37, "magnetic_order": "none"}, "notes_on_the_results": {"notes": ["The bands are r²SCAN's, corrected by a fit to HSE06's own levels at 47 k-points. Near the edges the fit misses a point that is left out of it by about 2 meV, on average.", "The bands have a gap of 4.83 eV, against a gap of 3.80 eV in r²SCAN with spin–orbit coupling.", "Within 0.3 eV of their top, the valence bands have maxima at Γ (one valley, shared by 2 bands), at Γ (one valley, 0.06 eV lower), at Γ (one valley, 0.09 eV lower), at Γ (one valley, shared by 2 bands, 0.12 eV lower) and further off at other points. Valleys with a barrier of under 15 meV between them count as one.", "The highest power factor is sought among the dopings of 10¹⁷ to 10²¹ per cm³ that give the coefficient the carriers' own sign, and leave the Fermi level within 0.5 eV of the gap. At 300, 600 and 900 K it is still rising at one of those limits.", "The remaining notes are on the crystal's structure and ground state.", "Another structure of this formula, one from Alexandria in space group Cmmm, lies 11 meV per atom below the crystal."]}, "run_times": {"this_property": ["r²SCAN+SOC single point with band energies, 2 runs (8 atoms, 5×5×5 k-mesh): 6 s (bands at 28 k-points) and 12 s (bands at 76 k-points) on 16 vCPUs (AMD EPYC).", "r²SCAN+SOC single point with band energies, 2 runs (8 atoms, 5×5×5 k-mesh): 11 s (bands at 8 k-points) and 13 s (bands at 17 k-points) on 4 vCPUs (AMD EPYC).", "Gaussian-process model of a hybrid's correction to the bands, 3 runs: 1 to 2 s each on 4 vCPUs (AMD EPYC), summing to 4 s.", "HSE06+SOC single point with band energies, 2 runs (8 atoms, 54 k-points, light settings): 20 s (bands at 17 k-points) and 36 s (bands at 22 k-points) on 16 vCPUs (AMD EPYC).", "BoltzTraP2, band interpolation and Boltzmann transport (8 atoms, 16 bands, 97 irreducible k-points): 7 s on 4 vCPUs (AMD EPYC).", "BoltzTraP2, band interpolation and search for valleys (8 atoms, 16 bands, 97 irreducible k-points): 3 s on 4 vCPUs (AMD EPYC).", "Together these used 22 vCPU-minutes."]}}